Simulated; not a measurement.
{"formula": "Ca2SnGeSe4", "space_group": "P2/m", "property": "lattice thermal conductivity", "of": {"temperature_K": 300}, "method": {"name": "harmonic phonons by finite displacements in r²SCAN+rVV10", "program": "Our DFT code for the forces and phonopy 4.13 for the interpolation, with our own scripts for the force constants and sums", "known_error": "In our tests of r²SCAN, 11 of 136 crystals with a measured structure had an imaginary mode, and in 7 crystals whose lowest mode was at 20i to 73i cm⁻¹, VASP's lay within 9 cm⁻¹ of it."}, "notes": ["Wavevectors q are in the reciprocal axes of the conventional cell.", "The values leave out spin–orbit coupling.", "The remaining notes are on the crystal's structure and ground state.", "The gap in r²SCAN+rVV10 is typically 20 to 30% too narrow, by our tests."], "caution": "Some of these results are doubtful; see the notes after them.", "values": {"conductivity_W_per_m_K": null}, "structure": {"cell": {"a": 7.2, "b": 4.152, "c": 7.248, "beta": 109.29}, "sites": [["Ca", "1a", 0, 0, 0], ["Ca", "1e", 0.5, 0.5, 0], ["Sn", "1f", 0, 0.5, 0.5], ["Ge", "1g", 0.5, 0, 0.5], ["Se", "2m", 0.2585, 0, 0.7521], ["Se", "2n", 0.2592, 0.5, 0.2543]], "relaxed_in": "r²SCAN+rVV10", "starting_structure": "a calculated one from the Alexandria database"}, "ground_state": {"method": "r²SCAN+rVV10", "program": "our DFT code", "energy_above_hull_meV_per_atom": 103, "magnetic_order": "none"}, "notes_on_the_results": {"notes": ["No conductivity was calculated, since the Boltzmann equation needs every phonon to be real.", "There are imaginary modes at 8 of the 8 wavevectors that were calculated. The lowest calculated mode is 60i cm⁻¹ at q = (0, 1/2, 0). It has 75% of its kinetic energy on Ge and 24% on Se. Ge moves furthest. So the crystal would distort at 0 K, unless zero-point motion prevents it. Heat can make such a structure stable, which harmonic phonons can't show."]}, "run_times": {"this_property": ["Our DFT code, r²SCAN+rVV10 single point, 25 runs (8 atoms, 128 k-points): 25 to 61 s each on 4 vCPUs (Intel Xeon), summing to 20 min.", "Our DFT code, r²SCAN+rVV10 single point, 53 runs (16 atoms): from 16 s to 46 s (both of those: 64 k-points) on 16 vCPUs (Intel Xeon), summing to 22 min.", "Our DFT code, r²SCAN DFPT permittivity and Born charges with their ground state (8 atoms, 120 k-points, 504-point k-mesh for the density and further k-points of its own for the field's response): 2.8 min on 16 vCPUs (Intel Xeon).", "phonopy, phonon spectrum and thermal properties from given force constants (8 atoms): 3 s on 4 vCPUs (AMD EPYC).", "phonopy, phonon density of states from given force constants (8 atoms): 2 s on 4 vCPUs (AMD EPYC).", "Together these used 7.9 vCPU-hours."]}}